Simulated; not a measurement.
{"formula": "YRh3Ga2", "space_group": "P6/mmm", "property": "Bader charges", "method": {"name": "r²SCAN, with Bader's analysis of the density", "program": "our DFT code", "known_error": "In our tests on over 100 crystals, our DFT code's and VASP's mean charges of an element differed by 0.01 e in the median, and by about 0.3 e at most, in perchlorates, where our DFT code's match a calculation with all the electrons."}, "notes": ["A Bader charge is not an oxidation state: in a salt it's usually smaller, and in an alloy it also counts how the atoms share the space.", "Our own script averages the atoms' charges, and gives any maximum of the density on a bond between two like atoms of a non-metal or metalloid to those atoms.", "Electrons between the atoms, as in an electride, count as an atom's unless the density has a maximum there."], "values": {"mean_charges_e": {"Y": 1.83, "Rh": -0.83, "Ga": 0.32}, "mean_basin_volumes_Å3": {"Y": 16.0, "Rh": 19.7, "Ga": 12.9}}, "structure": {"cell": {"a": 5.561, "c": 3.772}, "sites": [["Y", "1a", 0, 0, 0], ["Rh", "3g", 0.5, 0, 0.5], ["Ga", "2c", "1/3", "2/3", 0]], "relaxed_in": "r²SCAN", "starting_structure": "a calculated one from the Alexandria database"}, "ground_state": {"method": "r²SCAN", "program": "our DFT code", "energy_above_hull_meV_per_atom": 16, "magnetic_order": "none"}, "run_times": {"this_property": ["Our DFT code, r²SCAN single point with Bader charges (6 atoms, 1,053 k-points): 13 s on 4 vCPUs (AMD EPYC)."]}}